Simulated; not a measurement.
{"material": "GaN with La on 33.3% of the cation sites, as a (0001) film at +1% biaxial strain", "wanted": "its permittivity, stiffness and piezoelectric constants", "series": ["GaN with 16 X on cation sites, in a cell of 48 formula units, as a film at +1% strain: the element X changes", "GaN with n La on cation sites, in a cell of 48 formula units, as a film at +1% strain: the number n changes", "GaN with 16 La on cation sites, in a cell of 48 formula units, as a film: the strain changes"], "method": "Plane-wave PAW DFT in our DFT code, at 0 K, in a neutral periodic cell of 48 formula units, Ga32La16N48, with a smooth cutoff centred at 570 eV (510 in HSE06). Structures were searched with the learned potential PET-MAD, and relaxed on the forces of r²SCAN+rVV10. The cations are in one fixed quasi-random arrangement. The film is a bulk cell with no surfaces, whose plane is held at this strain from the same composition's stress-free wurtzite phase (positive is tensile). Its height is free. Values in r²SCAN, PBEsol and LDA are each relaxed again in that functional, on its own lattice. Gaps are between the last filled and the first empty level on four k-points that include Γ, after a search for lower electronic states, and HSE06's are on the r²SCAN+rVV10 structures. Optical permittivities and Born charges are by perturbation theory, on k-points that our DFT code refines. The ions' harmonic response, the stiffness and the Berry phases are by finite differences on a shifted 2×2×2 k-mesh.", "definitions": "Permittivities are relative and at fixed strain, stiffnesses are at fixed field, and piezoelectric constants are the proper ones. All are those of one domain, with no part from moving walls, hopping defects or a change of phase. Axis 3 is c, from a cation to the anion that it bonds along c, and the tensors are averaged about it. d33f = e33/C33 and e31f = e31 − e33·C13/C33 are a clamped film's, kt² = e33²/(e33² + ε₀·ε33·C33), and the sound speed is the longitudinal one at open circuit. Stiffnesses are the slopes of the stress in the strained state, and C13 is that of σ3. The effective polar frequency is that at which one vibration with all the Born charges' strength would give the ions' part of the permittivity. The shifts are means along axis 3, for a field or a strain along it, and linearity is tested only there. Coordinations are Hoppe's effective ones.", "known_errors": ["Mean errors of r²SCAN+rVV10 against measurements at room temperature, with marks that were set beforehand: undoped wurtzites' stiffness, 5% on 15 values (mark 10%); undoped wurtzites' piezoelectric constants, 17% on 6 values (mark 20%); undoped wurtzites' static permittivity, 8% on 5 values (mark 15%); d33 in wurtzite alloys other than AlScN, 57% on 4 values (mark 30%), which misses; their gain in d33, 37% on 6 changes with doping (mark 50%); wurtzites' optical permittivity, 12% on 11 values (mark 10%) and 37% on 5 changes with doping (mark 50%), which misses.", "For GaN alone, the sizes were off by these amounts: static permittivity +0 to +1% (2 values); stiffness −2 to +5% (5 values); optical permittivity +1% (1 value).", "Most alloys' measured values are films' or resonators', and laboratories differ by up to about half, so that error may not all be the method's. Strained films, GaN's piezoelectric constants and hosts other than AlN, GaN and ZnO weren't checked against measurements.", "Against denser k-meshes, in three alloys, the semilocal permittivities, stiffnesses and e33 moved by 0.2% at most, and the shears' e by under 2%.", "In 8 polar cells VASP, along our DFT code's patterns of shifts, differed on average by 12.6% in the ions' part of ε33, 1.2% in e33 and 0.3% in C33.", "In 12 nitride alloys, the standard deviation between two or three quasi-random arrangements was 0 to 8% in e33, 1 to 12% in d33f and 0 to 5% in ε33."], "phases": {"wurtzite": {"static_permittivity_33": {"r²SCAN+rVV10": 20.57, "r²SCAN": 21.65, "PBEsol": 21.99, "LDA": 21.03}, "static_permittivity_11": {"r²SCAN+rVV10": 17.41, "r²SCAN": 17.26, "PBEsol": 17.99, "LDA": 18.12}, "optical_permittivity_33": {"r²SCAN+rVV10": 6.82, "r²SCAN": 6.77, "PBEsol": 7.54, "LDA": 7.44}, "optical_permittivity_11": {"r²SCAN+rVV10": 6.9, "r²SCAN": 6.85, "PBEsol": 7.62, "LDA": 7.54}, "e33_C_per_m2": {"r²SCAN+rVV10": 1.24, "r²SCAN": 1.07, "PBEsol": 1.33, "LDA": 1.48}, "e31_C_per_m2": {"r²SCAN+rVV10": -0.9, "r²SCAN": -0.9, "PBEsol": -0.96, "LDA": -1.01}, "e15_C_per_m2": {"r²SCAN+rVV10": -0.67, "r²SCAN": -0.57, "PBEsol": -0.62, "LDA": -0.76}, "d33f_pm_per_V": {"r²SCAN+rVV10": 6.24, "r²SCAN": 5.26, "PBEsol": 7.03, "LDA": 7.77}, "e31f_C_per_m2": {"r²SCAN+rVV10": -1.5, "r²SCAN": -1.39, "PBEsol": -1.62, "LDA": -1.79}, "thickness_coupling_kt2_percent": {"r²SCAN+rVV10": 4.1, "r²SCAN": 2.8, "PBEsol": 4.6, "LDA": 5.8}, "C33_GPa": {"r²SCAN+rVV10": 199, "r²SCAN": 203, "PBEsol": 189, "LDA": 191}, "C11_GPa": {"r²SCAN+rVV10": 174, "r²SCAN": 173, "PBEsol": 166, "LDA": 172}, "C12_GPa": {"r²SCAN+rVV10": 100, "r²SCAN": 96, "PBEsol": 94, "LDA": 100}, "C13_GPa": {"r²SCAN+rVV10": 96, "r²SCAN": 93, "PBEsol": 94, "LDA": 100}, "C44_GPa": {"r²SCAN+rVV10": 38, "r²SCAN": 40, "PBEsol": 37, "LDA": 35}, "sound_speed_along_c_km_per_s": {"r²SCAN+rVV10": 5.77, "r²SCAN": 5.81, "PBEsol": 5.63, "LDA": 5.61}, "gap_eV": {"r²SCAN+rVV10": 1.48, "r²SCAN": 1.49, "PBEsol": 1.1, "LDA": 1.18, "HSE06": 2.26}, "lattice_constants_A": {"r²SCAN+rVV10": [3.466, 5.467], "r²SCAN": [3.479, 5.48], "PBEsol": [3.465, 5.452], "LDA": [3.428, 5.411]}, "what_explains_them_in_r²SCAN+rVV10": {"c_over_a": 1.577, "mean_u": 0.385, "least_and_most_buckling_of_a_column_A": [0.22, 0.86], "volume_per_cation_site_A3": 28.43, "density_g_per_cm3": 6.237, "by_element": {"Ga": {"coordination": 3.9, "bond_A": 1.987, "bader_charge_e": 1.58, "born_charge_11_33_e": [2.74, 2.8], "shift_against_N_pm_per_MV_per_cm": 0.48, "shift_against_N_pm_per_percent_of_strain": 0.8}, "La": {"coordination": 4.1, "bond_A": 2.381, "bader_charge_e": 1.83, "born_charge_11_33_e": [3.88, 4.01], "shift_against_N_pm_per_MV_per_cm": 0.95, "shift_against_N_pm_per_percent_of_strain": 1.84}, "N": {"coordination": 3.2, "bond_A": 2.025, "bader_charge_e": -1.67, "born_charge_11_33_e": [-3.12, -3.2]}}, "mean_stress_in_the_plane_GPa": 1.8, "effective_polar_frequency_11_33_per_cm": [366, 328], "ions'_part_of_the_permittivity_33": {"linear": 13.75, "between fields of ±1 MV/cm": 13.83}, "with_the_ions_clamped": {"e33_C_per_m2": -0.97, "C33_GPa": 302}, "ions'_part_of_e33_C_per_m2": {"linear": 2.21, "between strains of ±0.5%": 2.23}}}}, "changes": {"from": "GaN with La on 33.3% of the cation sites, as a (0001) film at 0% biaxial strain", "the wurtzite phase's static permittivity along c": {"r²SCAN+rVV10": 0.85, "r²SCAN": 1.59, "PBEsol": 1.02, "LDA": 0.34, "methods_agree_on_the_sign": "yes"}, "the wurtzite phase's e33, in C/m²": {"r²SCAN+rVV10": 0.19, "r²SCAN": 0.12, "PBEsol": 0.19, "LDA": 0.33, "methods_agree_on_the_sign": "yes"}, "the wurtzite phase's d33 with its plane clamped, in pm/V": {"r²SCAN+rVV10": 1.28, "r²SCAN": 0.69, "PBEsol": 1.33, "LDA": 2.4, "methods_agree_on_the_sign": "yes"}, "the wurtzite phase's thickness coupling kt², in %": {"r²SCAN+rVV10": 1.2, "r²SCAN": 0.4, "PBEsol": 1.2, "LDA": 2.5, "methods_agree_on_the_sign": "yes"}, "the wurtzite phase's C33, in GPa": {"r²SCAN+rVV10": -12, "r²SCAN": -6, "PBEsol": -11, "LDA": -24, "methods_agree_on_the_sign": "yes"}}, "r²SCAN+rVV10_structure_of_the_wurtzite_phase": {"cell_A": [[10.397, 0.0, 0.0], [0.0, 12.005, 0.0], [0.0, 0.0, 10.934]], "fractional_positions": {"Ga": "0.9987 0.0234 0.9912; 0.1686 0.2406 0.9958; 0.9971 0.1532 0.2401; 0.9942 0.0181 0.5010; 0.1375 0.2608 0.4984; 0.9873 0.1733 0.7459; 0.1575 0.4115 0.7511; 0.9949 0.6773 0.2741; 0.1573 0.9337 0.2679; 0.9833 0.4973 0.5201; 0.9842 0.6719 0.7495; 0.1533 0.9195 0.7559; 0.3297 0.1687 0.2658; 0.5131 0.4034 0.2616; 0.5227 0.2486 0.4795; 0.3329 0.4959 0.0133; 0.4963 0.7403 0.9936; 0.5299 0.9198 0.2605; 0.5229 0.7487 0.5067; 0.5155 0.9024 0.7406; 0.8254 0.2452 0.9794; 0.6806 0.1523 0.2644; 0.6890 0.9917 0.4996; 0.8331 0.2478 0.5068; 0.6743 0.1570 0.7277; 0.8287 0.4118 0.7398; 0.6448 0.4977 0.9907; 0.8505 0.9221 0.2638; 0.6846 0.5026 0.5098; 0.8295 0.7502 0.5141; 0.6754 0.6673 0.7405; 0.8456 0.9266 0.7389", "La": "0.1530 0.4027 0.2338; 0.9799 0.4887 0.9737; 0.1202 0.7662 0.0185; 0.1515 0.7680 0.5013; 0.3393 0.9896 0.0134; 0.5097 0.2634 0.0248; 0.3606 0.0101 0.4837; 0.3160 0.1574 0.7330; 0.5195 0.4010 0.7422; 0.3522 0.6777 0.2395; 0.3317 0.4826 0.4878; 0.3404 0.6718 0.7616; 0.6727 0.0083 0.9951; 0.8300 0.4011 0.2592; 0.7956 0.7664 0.9899; 0.6884 0.6645 0.2544", "N": "0.0025 0.0004 0.1829; 0.1661 0.2107 0.1754; 0.9866 0.1737 0.4288; 0.1210 0.4152 0.4458; 0.0013 0.0136 0.6827; 0.1273 0.2625 0.6793; 0.9975 0.1814 0.9301; 0.1857 0.4012 0.9500; 0.9835 0.5376 0.1872; 0.1541 0.7692 0.2485; 0.9679 0.6521 0.4533; 0.1487 0.9572 0.4390; 0.9937 0.5003 0.7096; 0.1390 0.7592 0.7262; 0.9646 0.6684 0.9218; 0.1460 0.9461 0.9303; 0.3483 0.0008 0.2414; 0.5099 0.2347 0.2417; 0.3192 0.2150 0.4397; 0.5450 0.4089 0.4400; 0.3331 0.9572 0.6997; 0.5176 0.2163 0.6547; 0.3283 0.1716 0.9440; 0.4821 0.4360 0.9449; 0.3553 0.4732 0.2043; 0.5311 0.7832 0.1635; 0.3572 0.6822 0.4650; 0.5481 0.8984 0.4354; 0.3125 0.4818 0.6984; 0.5333 0.7528 0.6802; 0.3250 0.6619 0.9954; 0.5146 0.8836 0.9152; 0.6859 0.9990 0.2158; 0.8317 0.2181 0.1649; 0.6842 0.1575 0.4426; 0.8326 0.4106 0.4737; 0.6774 0.9948 0.6837; 0.8296 0.2478 0.6850; 0.6730 0.1781 0.9039; 0.7843 0.3994 0.9205; 0.6480 0.4789 0.1687; 0.8662 0.7733 0.2002; 0.6775 0.6623 0.4634; 0.8496 0.9157 0.4487; 0.6942 0.5144 0.6841; 0.8331 0.7597 0.6954; 0.6306 0.6458 0.9190; 0.8606 0.9413 0.9152"}}, "run_times": ["one phase's search with PET-MAD, and its r²SCAN+rVV10 relaxations in our DFT code (96 atoms): 248 s on 4 vCPUs (AMD EPYC).", "one phase's search with PET-MAD, and its r²SCAN+rVV10 relaxations in our DFT code (96 atoms): 198 s on 8 vCPUs (AMD EPYC).", "one phase's r²SCAN+rVV10 relaxations in our DFT code as a clamped film, with starts and steps from PET-MAD (96 atoms): 277 s on 8 vCPUs (AMD EPYC).", "r²SCAN+rVV10 relaxations and responses to fields and strains, for 1 phase, in our DFT code (96 atoms): 163 s on one H200.", "the phases relaxed again in r²SCAN, in our DFT code, with steps from PET-MAD (96 atoms): 252 s on 8 vCPUs (AMD EPYC).", "r²SCAN relaxations and responses to fields and strains, for 1 phase, in our DFT code (96 atoms): 113 s on one H200.", "the phases relaxed again in PBEsol, in our DFT code, with steps from PET-MAD (96 atoms): 209 s on 8 vCPUs (AMD EPYC).", "PBEsol relaxations and responses to fields and strains, for 1 phase, in our DFT code (96 atoms): 96 s on one H200.", "the phases relaxed again in LDA, in our DFT code, with steps from PET-MAD (96 atoms): 207 s on 8 vCPUs (AMD EPYC).", "LDA relaxations and responses to fields and strains, for 1 phase, in our DFT code (96 atoms): 94 s on one H200.", "HSE06 single points in our DFT code, with a search for lower electronic states (96 atoms): 12 s on one H200."]}